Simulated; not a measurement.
{"film": "amorphous In–Sn–Zn oxide (In:Sn:Zn = 1:1:1)", "defect": "a proton", "series": "Protons in whole cells of amorphous oxides, from film to film", "method": "Plane-wave PAW DFT in our DFT code, at the one k-point (¼, ¼, ¼) and at the film's own fixed lattice. r²SCAN found the structures, with the middle of a smooth cutoff at 330 eV in the searches and then at 540 eV. HSE06, DD-PBE0 and HISS are single points at those structures, at 510 eV. DD-PBE0 has 1/ε∞ = 0.256 of exact exchange, by the film's calculated ε∞, and HISS is a double range-separated hybrid. An even number of electrons was relaxed without spin, and then tested for a lower magnetic state in r²SCAN, but not in the hybrids. \"HSE06, relaxed\" has each structure converged again in HSE06. The search alone was at the k-point (½, ½, ½). A site is named by the metals about its O in the perfect film. The proton was relaxed from three starts on every O, and from more on the lower ones, with no anneal of the film. The hydride was relaxed in holes throughout the cell, and again about the lowest. A minimum or a hop wasn't kept if its atoms that move over 0.5 Å are 20 or more, and form a chain across the cell, and so join their own images. A glass can relax for good when it's disturbed. So at low or limiting minima the defect was undone and the film relaxed, and any gain of over 0.05 eV was added back there, and at each minimum that is nearer to that film than to the first. That test can miss a gain, so a low site may still owe some of its depth to one. It can also find a gain that a form hadn't taken, which puts that form too high. At −1, H was also searched throughout the cell as a hydroxyl beside two electrons that metals trap, mostly by drawing two metals together as the O between them made way, or by making room for a lone pair on any Sn, Sb or Ge. That search was at (¼, ¼, ¼), and passed over any form whose undoing left the glass itself lower. Each such form has its own correction for images. It had no hops, so how fast it arises is unknown. The table's energies are r²SCAN single points at 540 eV on the search's structures. An O's lowest minimum may also be one that the search for hops came upon, and the low sites were searched hardest. The cell's lowest were relaxed again at 540 eV. A formation energy has the Fermi level at the same method's conduction edge, with the atoms at rest, counts O from ½O₂ and H from ½H₂, and has Kumagai and Oba's correction for a charge's images, as the mean over the cell's converged structures at that charge. The level is the Fermi level at which the lowest forms that were found at the two charges tie, wherever they lie in the cell. It's counted from that edge, so one in the gap is negative. Lengths, charges and harmonic wavenumbers are r²SCAN's. A metal counts as bonded to O and to H within 2.65 and 2.45 Å for In, 2.6 and 2.35 Å for Sn and 2.5 and 2.25 Å for Zn. A bond to O is broken or made if it passes that by 0.15 Å on both sides.", "film's_making": "The film is modelled by 6 cubic and periodic cells of 150 atoms, with no surface and no hydrogen of their own. They're fully oxidised (In at +3, Sn at +4, Zn at +2), so no cation dopes them, and they have no carriers. A learned potential cooled each from a melt, at 30 K/ps from 1,900 to 700 K, at no pressure. Its cations began mixed at random, and cells so small can't show whether they would separate. 1 more of this film's cells was dropped for beginning to crystallise. r²SCAN relaxed the cells to zero pressure, though a cube keeps a shear stress, mostly of 1 to 2 GPa, and aged them: it put a vacancy (neutral, and +2) or a proton at each O, or a hydride beside each metal atom, relaxed, undid that and relaxed again, and kept forms that were over 0.04 eV lower with no O–O or metal–metal bond. A wider search can still find lower ones. A sputtered or ALD film isn't made so, and its structure may differ.", "known_errors": "The following tests are of the same methods in amorphous In–Ga–Zn oxides, and not in this film. In six cells of different compositions, r²SCAN's search for the proton went on with more starts at every O and about 70% more hops, which lowered the lowest site in one, by 0.06 eV. An anneal by a learned potential, of 32 ps at up to 900 K, then led to a deeper site in two, by 0.12 and 0.18 eV (9 and 15% of the long-range barrier), or in all six, by up to 0.5, if changes that span the cell count. None of those cells was of lowered density. Some of a site's depth in a hybrid may be a gain of the film's that r²SCAN lacks. The remaining tests were of defects at single sites in such films. Forms in five compositions were relaxed again in cells eight times as large, in r²SCAN at the lower cutoff and with no new search. Some bare vacancies then gave their electrons to the band, and fell by 0.4 to 1.5 eV (30% of r²SCAN's gap or more), so the small cell can hold forms that a film wouldn't. They were all three neutral ones whose filled level lay within 0.3 eV of the conduction edge, three of 13 from there to 0.7, and seven of nine at +1 within 0.6, but none of 13 deeper forms. With electrons kept at the defect, 39 levels moved by 0.05 eV (root mean square; 4% of that gap), and 81 formation energies by 0.06, but 20 others, in which more than five atoms move over 0.5 Å, by 0.18 (15%). At the same structures, 16 r²SCAN levels differed in VASP by 0.04 eV, and 40 formation energies by 0.07 (root mean squares; 3 and 5% of the gap). From each method's conduction edge, 29 levels lay on average 0.57 eV higher in r²SCAN than in the RPA with G₀W₀'s edge, and 0.40 higher in HSE06 (19 and 14% of G₀W₀'s gap). DD-PBE0's and HISS's differed from the RPA's by 2 and 5% of it (root mean squares), though their gaps are 17% wider. Those tests were made before the hydroxyl was searched at −1. With about twice the starts its energy stayed within 0.05 eV at 17 of 24 sites, fell at six, by up to 0.3 eV (about 25% of r²SCAN's gap), and rose at one, by 0.4. A site then also starts from the whole cell's other minima, which lowered about one in eight, by a median of 0.3 eV and up to 1.2. Others may be missed by as much. In cells eight times as large, 20 forms with two electrons trapped beside one H were relaxed again too. Five of the nine whose filled level lay over r²SCAN's conduction edge or within 0.3 eV of it gave them to the band, but none of 11 deeper ones. With their electrons kept, their levels moved by 0.05 eV (root mean square; 3% of r²SCAN's gap). With the hydroxyl, 13 r²SCAN levels differed in VASP by 0.02 eV (2% of the gap), and 11 lay on average 0.57 eV over the RPA's, HSE06's 0.36 over, DD-PBE0's 0.04 under and HISS's 0.06 over (19, 12, 1 and 2% of G₀W₀'s gap). The correction for images puts its whole charge at the H, which by a model of two point charges lowers its level by about 0.02 eV.", "lab_check": "Nothing that this method gives for defects in this film has been checked against measurements. Against six measured amorphous oxides with Sn or Mg, HSE06's gaps were on average 31% too narrow, and HISS's and DD-PBE0's 12 and 15% off (root mean squares). What follows is of the same method in oxides of In, Ga and Zn alone. We found no measured thermodynamic level or formation energy of this defect in an amorphous film, so those and their trends with composition are unchecked. r²SCAN and HSE06 make H a shallow donor in crystalline ZnO, In₂O₃ and β-Ga₂O₃, as H or muonium is observed to be, while DD-PBE0 and HISS put its (+1/−1) level 0.3 eV under β-Ga₂O₃'s conduction edge. In dense amorphous InGaZnO₄ each method makes the lowest H⁺ stabler than the lowest H⁻ up to the conduction edge, in all eight cells, and in HSE06 no neutral atom was stable at any of 58 sites, as measured carriers and muons imply. A hydroxyl beside two trapped electrons, which was searched after that check, is stabler than the cell's lowest H⁺ at the edge in one of them in DD-PBE0 and HISS, and in none in r²SCAN or HSE06. With no bar set, H⁻'s filled level there (at the 50 or so sites where it stood out from the valence band) was on average 27% shallower in HSE06 than a measured state that grows with H but may be OH's, and 3 to 6% deeper in HISS and DD-PBE0. Five of hydrogen's harmonic wavenumbers in crystalline ZnO and In₂O₃ were 5.3% from measured ones in r²SCAN (root mean square, with the stretches' anharmonicity taken out), which just misses our bar of 5%. HSE06's gap of amorphous InGaZnO₄ is 21% under measured ones, and DD-PBE0's and HISS's are 8 to 9% over.", "cell": {"name": "cell 2", "atoms": "In20 Sn20 Zn20 O90", "side_Å": 12.4, "film's_density_g/cm³": 6.49, "defects_per_cm³": "5e+20"}, "table_in_r²SCAN": {"columns": "the O and its metals; and at its lowest minimum, H's distances to that O and to the next in Å, the furthest move of an atom of the film in Å, and the energy. Energies are in eV, over the table's lowest.", "rows": ["60 InSn2 0.978 2.15 0.7 0.89", "61 Sn2Zn 1.006 1.76 0.4 1.04", "62 InSnZn2 0.980 1.99 0.8 0.71", "63 Sn2Zn 0.993 1.69 1.3 0.77", "64 In2Sn2 0.978 2.32 0.6 1.58", "65 SnZn3 1.028 1.52 1.5 0.65", "66 InSn2 0.979 2.07 0.2 1.18", "67 InSn3 1.004 1.70 0.8 1.00", "68 InSn2Zn 0.992 1.63 0.6 1.25", "69 InSnZn2 1.018 1.59 0.6 0.83", "70 InSn2 0.982 1.83 0.4 1.37", "71 In2SnZn 1.015 1.56 0.5 0.75", "72 In2Zn2 1.011 1.59 1.3 1.31", "73 InSn2Zn 1.028 1.48 0.5 1.25", "74 InSnZn 0.998 1.75 0.5 0.36", "76 InSn2 0.976 1.97 0.4 1.16", "77 InSnZn2 0.973 2.36 1.3 0.52", "78 InSnZn2 0.998 1.60 1.0 0.96", "79 InSnZn 0.971 2.28 1.4 0.56", "80 InSnZn 0.970 2.01 0.4 1.29", "81 InSn2 0.988 1.79 0.4 0.74", "82 InSnZn 0.972 2.20 0.7 0.89", "83 In2Zn2 1.018 1.51 1.2 1.26", "84 InZn2 0.973 2.12 0.9 0.00", "85 SnZn3 0.978 2.03 1.4 0.50", "86 InSn2 1.024 1.46 1.1 1.25", "87 In2Sn 1.049 1.50 1.1 0.83", "88 InSnZn2 0.987 1.90 0.7 0.82", "89 In2Sn 0.971 1.99 0.3 0.80", "90 InSn2 0.984 2.12 0.3 1.02", "91 InZn2 0.973 1.82 2.0 0.13", "92 InSn2 0.972 2.30 0.4 1.12", "93 In2Sn2 0.988 1.90 0.5 1.15", "94 In3Zn 0.982 1.82 0.6 1.20", "95 InSn2 1.014 1.64 1.1 1.28", "96 In2Sn 1.011 1.58 0.5 0.96", "97 InSn2 0.983 2.10 0.4 1.07", "98 InSnZn2 0.971 2.34 1.6 0.71", "99 In4 0.978 1.91 0.5 1.12", "100 InSnZn2 0.981 2.10 1.7 1.07", "101 InSnZn2 1.025 1.50 0.9 0.53", "102 InSnZn 1.021 1.52 1.1 1.25", "103 InSn2 0.972 2.22 0.5 1.68", "104 In2Sn 0.981 2.17 0.6 1.02", "105 InSn2 0.987 1.94 0.9 0.69", "106 In2Sn2 0.975 2.35 0.4 1.62", "107 InSn2 0.976 2.46 0.5 1.44", "108 InSnZn2 0.974 2.46 1.5 0.78", "109 In4 0.984 1.93 0.5 0.46", "110 InSnZn 1.048 1.45 1.2 0.47", "111 InSnZn 0.998 1.78 0.5 0.67", "112 InSn2 0.976 2.30 0.8 1.50", "113 In2Sn 1.004 1.71 0.6 0.79", "114 InSn2Zn 0.998 1.78 0.9 1.72", "115 InSnZn 0.975 2.33 0.9 1.04", "116 InSn2 1.068 1.47 0.3 1.07", "117 InZn3 0.973 2.23 0.8 1.24", "118 In2Sn 1.008 1.54 1.6 0.65", "119 InSn2 0.973 2.34 0.3 1.06", "120 In3Zn 1.011 1.59 1.1 0.40", "121 InSnZn2 0.977 2.30 0.5 1.40", "122 In2Zn2 0.983 1.89 0.7 0.76", "123 InSnZn 0.979 1.99 0.4 0.38", "124 InZn3 0.987 1.68 1.0 1.22", "125 In2Zn2 1.017 1.54 0.9 1.20", "126 InSn2Zn 1.039 1.53 1.1 1.42", "127 In2SnZn 0.972 2.25 0.6 1.68", "128 SnZn2 0.985 1.84 0.3 0.21", "129 In2SnZn 0.977 2.22 0.4 1.42", "131 Sn3 1.031 1.61 0.5 1.17", "132 In2Zn2 0.982 1.71 0.7 0.40", "133 InSnZn 1.029 1.48 1.0 0.59", "134 InSn2 1.008 1.46 1.6 0.80", "135 Sn3 0.993 1.69 0.4 1.68", "136 InSnZn 0.974 2.23 0.5 0.63", "137 In2SnZn 0.999 1.70 0.7 1.06", "138 Sn2Zn2 1.045 1.43 0.9 0.82", "139 InSnZn 0.983 2.04 0.5 0.64", "140 Sn2 1.010 1.65 1.0 0.78", "141 InSn2 0.977 2.14 0.7 1.71", "142 InSn2Zn 0.992 1.82 0.7 1.64", "143 InSn2Zn 0.983 2.02 0.6 1.44", "144 SnZn3 0.977 2.22 1.4 1.06", "145 In2Zn2 0.996 1.73 0.6 1.35", "146 SnZn2 1.017 1.56 0.9 0.64", "147 In2Zn2 1.006 1.56 0.7 1.13", "148 Sn2Zn 0.986 2.00 0.5 0.75", "149 InSn3 0.979 1.86 0.4 1.61"], "mean_eV": 0.99, "standard_deviation_eV": 0.39, "mean_by_metals_eV": {"InSnZn": "0.73 at 12 sites", "SnZn3": "0.74 at 3 sites", "InSnZn2": "0.83 at 10 sites", "In2Sn": "0.84 at 6 sites", "Sn2Zn": "0.86 at 3 sites", "In2Zn2": "1.06 at 7 sites", "InSn2": "1.17 at 18 sites", "In2SnZn": "1.23 at 4 sites", "In2Sn2": "1.45 at 3 sites", "InSn2Zn": "1.45 at 6 sites"}}, "O_on_which_no_minimum_was_kept": {"InSnZn2": 1, "In2SnZn": 1}, "cell's_gap_eV": {"r²SCAN": 0.85, "HSE06": 1.93, "DD-PBE0": 2.68, "HISS": 2.82, "HSE06, relaxed": 2.02}, "lowest_at_charge_+1": [{"site": "O 84 (InZn2)", "its_metals_in_the_perfect_film_(and_how_many_O_each_has)": "Zn at 1.83 Å (4 O), In at 2.04 Å (5 O), Zn at 2.09 Å (5 O)", "hydrogen_is": "a hydroxyl", "hydrogen": [{"nearest_O_Å": 0.972, "next_O_Å": 2.12, "between_those_O_Å": 2.95, "nearest_O's_metals": "Zn at 1.95 Å (5 O), In at 2.12 Å (5 O)", "Bader_charge_e": 0.6}], "H's_wavenumbers_cm⁻¹": [3604, 916, 684], "film's_change": {"furthest_move": "Zn by 0.95 Å", "move_over_0.5_Å": "1 Zn", "bonds_broken": "1 Zn–O", "bonds_made": "2 Zn–O"}, "atoms_within_3.5_Å_xyz": "H 0.00 0.00 0.00; O -0.87 0.43 0.01; O 1.81 -0.12 -1.11; O 1.25 -1.10 1.47; Zn -1.19 0.89 -1.86; Zn 0.66 0.55 2.34; In -2.35 -0.54 1.17; O -0.12 -2.83 -0.87; Zn 0.31 -2.80 0.99; Sn 1.17 -1.84 -2.11; O -0.54 -1.04 -2.84; Sn 2.95 -0.96 0.36; O 0.80 2.45 1.96; O -1.02 -0.10 3.11; O 0.44 1.39 -2.95; O -1.73 -2.46 1.70", "formation_energy_eV": {"r²SCAN": -1.73, "HSE06": -1.56, "DD-PBE0": -1.24, "HISS": -1.21, "HSE06, relaxed": -1.5}}, {"site": "O 84 (InZn2)", "its_metals_in_the_perfect_film_(and_how_many_O_each_has)": "Zn at 1.83 Å (4 O), In at 2.04 Å (5 O), Zn at 2.09 Å (5 O)", "hydrogen_is": "a hydroxyl", "hydrogen": [{"nearest_O_Å": 0.973, "next_O_Å": 2.11, "between_those_O_Å": 2.95, "nearest_O's_metals": "Zn at 1.95 Å (5 O), In at 2.11 Å (5 O)", "Bader_charge_e": 0.6}], "H's_wavenumbers_cm⁻¹": [3602, 917, 685], "film's_change": {"furthest_move": "Zn by 0.97 Å", "move_over_0.5_Å": "1 Zn", "bonds_broken": "1 In–O and 1 Zn–O", "bonds_made": "1 In–O and 2 Zn–O"}, "atoms_within_3.5_Å_xyz": "H 0.00 0.00 0.00; O -0.88 0.42 0.03; O 1.79 -0.13 -1.10; O 1.24 -1.11 1.50; Zn -1.22 0.92 -1.82; Zn 0.64 0.54 2.38; In -2.34 -0.57 1.20; O -0.14 -2.83 -0.84; Zn 0.33 -2.81 1.00; Sn 1.16 -1.86 -2.10; O -0.54 -1.06 -2.82; Sn 2.94 -0.98 0.38; O 0.80 2.43 1.99; O 0.42 1.40 -2.92; O -1.04 -0.12 3.15; O 3.17 1.17 0.85", "formation_energy_eV": {"r²SCAN": -1.73, "HSE06": -1.51, "DD-PBE0": -1.19, "HISS": -1.09, "HSE06, relaxed": -1.5}, "notes": ["Converging it again in HSE06 moved an atom by 0.5 Å, to the same structure as another site, so the two count once in relaxed HSE06."]}, {"site": "O 84 (InZn2)", "its_metals_in_the_perfect_film_(and_how_many_O_each_has)": "Zn at 1.83 Å (4 O), In at 2.04 Å (5 O), Zn at 2.09 Å (5 O)", "hydrogen_is": "a hydroxyl", "hydrogen": [{"nearest_O_Å": 0.987, "next_O_Å": 1.8, "between_those_O_Å": 2.79, "nearest_O's_metals": "Zn at 1.94 Å (5 O), In at 2.12 Å (5 O)", "Bader_charge_e": 0.61}], "H's_wavenumbers_cm⁻¹": [3295, 1192, 820], "film's_change": {"furthest_move": "Zn by 1.39 Å", "move_over_0.5_Å": "4 Zn, 3 O and 1 In", "bonds_broken": "6 Zn–O", "bonds_made": "5 Zn–O"}, "atoms_within_3.5_Å_xyz": "H 0.00 0.00 0.00; O -0.36 0.90 0.21; O 0.75 -1.56 -0.53; Zn -0.28 1.80 -1.51; In -2.02 0.44 1.46; Zn 1.74 -1.72 1.09; O 0.41 0.08 -2.70; O -1.21 -1.25 2.25; Sn 2.08 -0.70 -1.87; O 2.34 0.01 1.80; O 2.82 0.98 -0.87; Zn 1.58 1.65 2.55; O -3.49 -0.26 0.17", "formation_energy_eV": {"r²SCAN": -1.66, "HSE06": -1.63, "DD-PBE0": -1.33, "HISS": -1.55, "HSE06, relaxed": -1.57}}], "lowest_H⁻_at_charge_−1,_from_159_starts": [{"hydrogen_is": "H on metal", "hydrogen": [{"nearest_O_Å": 2.444, "its_metals": "Zn at 1.74 Å (4 O), Sn at 1.78 Å (5 O)", "Bader_charge_e": -0.4}], "H's_wavenumbers_cm⁻¹": [1704, 1110, 738], "film's_change": {"furthest_move": "O by 0.41 Å"}, "atoms_within_3.5_Å_xyz": "H 0.00 0.00 0.00; Zn -0.49 -1.48 0.78; Sn -1.15 1.32 -0.32; O -0.85 -1.98 -1.15; O 0.65 2.40 -0.04; O 0.72 0.55 -2.43; O -1.10 1.45 1.85; O -2.67 -0.06 -0.09; O 1.35 -2.15 1.19; O 1.31 0.50 2.50; O 2.98 -0.14 -0.08; O -1.16 -1.50 2.59; O -1.73 1.57 -2.23; In 0.34 -1.73 -2.75; Sn 2.63 0.37 -1.95; Sn 1.06 2.42 2.07", "formation_energy_eV": {"r²SCAN": 1.01, "HSE06": 0.87, "DD-PBE0": 0.53, "HISS": 0.42, "HSE06, relaxed": 0.82}}, {"hydrogen_is": "H on metal", "hydrogen": [{"nearest_O_Å": 2.604, "its_metals": "Zn at 1.63 Å (4 O), Zn at 1.64 Å (3 O)", "Bader_charge_e": -0.43}], "H's_wavenumbers_cm⁻¹": [1809, 988, 626], "film's_change": {"furthest_move": "Zn by 0.64 Å", "move_over_0.5_Å": "1 Zn", "bonds_broken": "1 Zn–O", "bonds_made": "1 Zn–O"}, "atoms_within_3.5_Å_xyz": "H 0.00 0.00 0.00; Zn 0.22 -1.06 -1.22; Zn 1.01 1.21 0.45; O 0.62 -2.50 0.36; O 0.12 1.41 2.19; O -0.25 0.57 -2.56; O -1.96 -1.27 -1.22; O -2.38 1.31 -0.17; O 2.36 0.15 1.52; O 2.16 1.74 -1.00; Zn -1.56 0.49 2.50; Sn -2.26 0.55 -2.11; O 2.80 -1.29 -1.06; Sn 2.59 -1.74 1.03; Zn -2.92 -1.46 0.41; O -0.25 3.33 -0.95", "formation_energy_eV": {"r²SCAN": 1.22, "HSE06": 1.08, "DD-PBE0": 0.74, "HISS": 0.61, "HSE06, relaxed": 1.02}}], "level_(+1/−1)_with_H⁻_alone_at_−1,_from_the_conduction_edge_eV": {"r²SCAN": 1.37, "HSE06": 1.25, "DD-PBE0": 0.93, "HISS": 0.98, "HSE06, relaxed": 1.2}, "methods_agree_on_its_sign": true, "lowest_hydroxyls_beside_two_trapped_electrons_at_charge_−1,_from_399_starts": [{"hydrogen_is": "a hydroxyl", "hydrogen": [{"nearest_O_Å": 0.983, "next_O_Å": 1.98, "between_those_O_Å": 2.87, "nearest_O's_metals": "Zn at 1.97 Å (4 O), Sn at 2.08 Å (6 O)", "Bader_charge_e": 0.62}], "trapped_electrons": {"of_the_highest_filled_level": "In with 3 O has 19% (and gains 0.59 e), Sn with 5 O has 12% (and gains 0.54 e)", "closest_of_those_metals": "In–Sn at 2.84 Å, against 3.47 in the perfect film"}, "H's_wavenumbers_cm⁻¹": [3406, 1056, 841], "film's_change": {"furthest_move": "O by 1.75 Å", "move_over_0.5_Å": "2 O and 1 In", "bonds_broken": "1 In–O and 1 Sn–O", "bonds_made": "1 Sn–O"}, "atoms_within_3.5_Å_xyz": "H 0.00 0.00 0.00; O -0.90 -0.17 -0.35; O 1.96 -0.08 -0.23; O 0.32 -2.07 1.14; Zn -1.63 -1.45 0.95; O 0.35 0.60 2.37; O -0.35 2.56 -0.04; Sn -2.11 1.52 -0.40; Sn 1.64 0.51 -2.12; Zn 1.75 -2.10 -0.41; O 1.02 -1.43 -2.27; O 0.03 1.59 -2.46; O -2.09 1.51 1.73; Sn 0.17 2.56 2.00; In -1.01 -1.80 -2.53; Zn 1.17 -1.24 2.82", "formation_energy_eV": {"r²SCAN": 0.02, "HSE06": -0.11, "DD-PBE0": -0.44, "HISS": -0.35, "HSE06, relaxed": -0.16}}, {"hydrogen_is": "a hydroxyl", "hydrogen": [{"nearest_O_Å": 0.971, "next_O_Å": 2.22, "between_those_O_Å": 2.88, "nearest_O's_metals": "Zn at 1.97 Å (4 O), Sn at 2.13 Å (5 O)", "Bader_charge_e": 0.6}], "trapped_electrons": {"of_the_highest_filled_level": "Sn with 4 O has 26% (and gains 0.82 e)"}, "H's_wavenumbers_cm⁻¹": [3657, 958, 519], "film's_change": {"furthest_move": "O by 1.15 Å", "move_over_0.5_Å": "3 O, 1 Zn and 1 In", "bonds_broken": "1 In–O, 1 Sn–O and 4 Zn–O", "bonds_made": "1 In–O, 1 Sn–O and 1 Zn–O"}, "atoms_within_3.5_Å_xyz": "H 0.00 0.00 0.00; O 0.87 0.06 -0.42; O -1.59 1.54 -0.20; O -0.68 0.02 2.28; Zn 2.37 -0.29 0.81; Sn 0.60 0.21 -2.53; O -0.67 -2.60 0.87; Sn -1.18 1.93 1.82; O 0.34 -1.85 -2.24; Zn 0.69 -2.86 -0.64; O -1.38 0.14 -2.72; O 0.34 2.95 0.89; Sn -0.08 2.86 -1.28; O 1.86 -1.39 2.30; Zn 0.03 -1.97 2.71; Zn -2.61 -2.15 0.60", "formation_energy_eV": {"r²SCAN": 0.03, "HSE06": -0.16, "DD-PBE0": -0.48, "HISS": -0.43, "HSE06, relaxed": -0.23}, "notes": ["Here, in r²SCAN, the highest filled level lies over the conduction edge or within 0.3 eV of it, so in a larger cell the band may take its electrons.", "The film doesn't go back once this form is undone, but in r²SCAN stays 0.34 eV over where it began, which could hide a gain of its own."]}], "that_level_with_the_lower_of_H⁻_and_a_hydroxyl_beside_two_trapped_electrons_eV": {"r²SCAN": 0.88, "HSE06": 0.74, "DD-PBE0": 0.43, "HISS": 0.56, "HSE06, relaxed": 0.67}, "methods_agree_on_that_one's_sign": true, "notes": ["The defect was undone at 66 minima of charge +1, and the film gained under 0.05 eV at each."], "run_times": ["rough r²SCAN relaxations of a search, in our DFT code, 178 runs (150 to 151 atoms): 58 to 2,846 s each on 4 vCPUs (AMD EPYC, Intel Xeon).", "r²SCAN single points at the search's sites, with the search for lower states, in our DFT code, 5 runs (151 atoms): 12 to 92 s each on one H100.", "r²SCAN relaxation and single point, in our DFT code, 13 runs (150 to 151 atoms): 151 to 766 s each on 8 vCPUs (AMD EPYC, Intel Xeon).", "single points in HSE06, DD-PBE0, HISS, with the search for lower states, in our DFT code, 24 runs (150 to 151 atoms): 37 to 63 s each on one H100.", "HSE06 relaxation and single point, in our DFT code, 11 runs (150 to 151 atoms): 21 to 36 s each on one H100.", "single points in r²SCAN, HSE06, DD-PBE0, HISS, with the search for lower states, in our DFT code (150 atoms): 1,721 s on 32 vCPUs (AMD EPYC).", "single points in HSE06, with the search for lower states, in our DFT code (150 atoms): 830 s on 32 vCPUs (AMD EPYC).", "the whole cell's rough r²SCAN force constants, by finite differences, in our DFT code, 19 runs (151 atoms): 103 to 172 s each on one H100.", "r²SCAN saddle search and single point, in our DFT code, 13 runs (151 atoms): 179 to 704 s each on 8 vCPUs (AMD EPYC, Intel Xeon).", "HSE06 saddle search and single point, in our DFT code, 13 runs (151 atoms): 27 to 64 s each on one H100.", "the molecule H₂ in each method, in our DFT code (2 atoms): 73 s on one H200.", "r²SCAN force constants by finite differences, in our DFT code, 10 runs (151 atoms): 178 to 879 s each on 8 vCPUs (AMD EPYC, Intel Xeon)."]}